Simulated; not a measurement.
{"formula": "TaO", "space_group": "Pm-3m", "property": "shifts of the vibrations at Γ with pressure", "method": {"name": "harmonic modes at Γ, from force constants by perturbation theory in r²SCAN, in cells with 2% less and more volume, with the shape and atoms relaxed", "program": "The DFT code, with our own scripts for the modes and their slopes", "known_error": "In our only test on a metal, Sb, the slope was nearly twice the measured one, while in 14 insulators without moments, half of 62 measured slopes, all under 10 cm⁻¹ per GPa, were met within 0.4."}, "notes": ["A Grüneisen parameter is −d ln ν/d ln V, and a slope is that times the frequency over the bulk modulus, both at zero pressure and 0 K.", "In our tests, two codes' Grüneisen parameters differed by up to 0.15 for lines above 170 cm⁻¹, and mostly by up to 0.4 for those from 90 to 150, and none under 90 was compared. For a line near 90 cm⁻¹ that pressure softens fast, they were −5.9 and −4.4.", "In our tests on 20 non-magnetic metals in r²SCAN, 1.5 times the k-points along each axis changed the highest line's Grüneisen parameter by 3% or less in 18, and by 10 and 14% in the other two.", "The k-points can move a metal's low modes far: in our tests a denser mesh raised one by half in one metal, and made a large imaginary one real in another.", "The values leave out spin–orbit coupling."], "caution": "Some of these results are doubtful; see the notes after them.", "values": {"highest_mode_slope_cm-1_per_GPa": 4.8, "highest_mode_gruneisen_parameter": 2.63, "least_gruneisen_parameter_of_modes_from_50_cm-1": -0.54, "modes": [{"frequency_cm-1": 92, "symmetry": "T1u", "allowed_in": "infrared", "gruneisen_parameter": 3.4, "slope_cm-1_per_GPa": 1.1, "kinetic_energy_and_motion": "Ta 95%"}, {"frequency_cm-1": 139, "symmetry": "T2u", "allowed_in": "neither Raman nor infrared", "gruneisen_parameter": 1.2, "slope_cm-1_per_GPa": 0.6, "kinetic_energy_and_motion": "Ta 97%"}, {"frequency_cm-1": 298, "symmetry": "T1u", "allowed_in": "infrared", "gruneisen_parameter": -0.54, "slope_cm-1_per_GPa": -0.6, "kinetic_energy_and_motion": "O 95%"}, {"frequency_cm-1": 496, "symmetry": "T1u", "allowed_in": "infrared", "gruneisen_parameter": 2.86, "slope_cm-1_per_GPa": 5.0, "kinetic_energy_and_motion": "O 92%; stretches Ta–O"}, {"frequency_cm-1": 518, "symmetry": "T2u", "allowed_in": "neither Raman nor infrared", "gruneisen_parameter": 2.63, "slope_cm-1_per_GPa": 4.8, "kinetic_energy_and_motion": "O 97%; stretches Ta–O"}], "bulk_modulus_GPa": 281}, "structure": {"cell": {"a": 4.208}, "sites": [["Ta", "3c", 0, 0.5, 0.5], ["O", "3d", 0.5, 0, 0]], "relaxed_in": "r²SCAN", "starting_structure": "a calculated one from the Alexandria database"}, "ground_state": {"method": "r²SCAN", "program": "dft", "energy_above_hull_meV_per_atom": 23, "magnetic_order": "none"}, "notes_on_the_results": {"notes": ["If it's really a metal, free electrons largely hide the infrared lines.", "A separate calculation of its harmonic spectrum, by frozen waves, found no imaginary mode at its own wavevectors."]}, "run_times": {"this_property": ["r²SCAN relaxation in a fixed cell, 3 runs (6 atoms, 1,372 k-points, 1 step): 7 to 8 s each on 4 vCPUs (Intel Xeon), summing to 23 s.", "r²SCAN DFPT Γ-point phonons with their ground state, 3 runs (6 atoms, 1,372 k-points): 65 to 95 s each on 16 vCPUs (Intel Xeon), summing to 3.9 min.", "Together these used 64 vCPU-minutes."]}}